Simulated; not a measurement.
{"title": "SiH₄(g) → SiH₃* + H*, at neighbouring atoms of two dimers in one row (bare Si and bare Ge) on Si(001)-2×1", "sort": "dissociative adsorption", "process": "epitaxy on Si from the vapour, or its doping, pretreatment or contamination", "equation": "SiH₄(g) → SiH₃* + H*", "surface": "Si(001)-2×1: rows of dimers, eight to a cell. It is clean. The site is neighbouring atoms of two dimers in one row (Si and Ge), which are bare. In the equation, * marks a group on the surface.", "molecules": ["silane"], "series": [{"series": "dissociative adsorption, as the site's atoms change (reaction: SiH₄(g) → SiH₃* + H*; crystal: Si; face: (001)-2×1; cover of the other sites: none; site: neighbouring atoms of two dimers in one row)", "what_changes": "the site's atoms", "here": "at neighbouring atoms of two dimers in one row (bare Si and bare Ge)"}, {"series": "dissociative adsorption, as the site changes (reaction: SiH₄(g) → SiH₃* + H*; crystal: Si; face: (001)-2×1; cover of the other sites: none; site's atoms: Si and Ge)", "what_changes": "the site", "here": "at neighbouring atoms of two dimers in one row (bare Si and bare Ge)"}, {"series": "dissociative adsorption, as the reaction changes (crystal: Si; face: (001)-2×1; cover of the other sites: none; at neighbouring atoms of two dimers in one row (bare Si and bare Ge))", "what_changes": "the reaction", "here": "SiH₄(g) → SiH₃* + H*"}], "method": {"slab": "The slab has 7 atomic layers, and was built at the bulk's r²SCAN+rVV10 lattice constants. Its lowest two layers are held, as is the underside's ending of H. The top's reconstruction and cover were chosen, and weren't tested against others. For this record DFT relaxed all but the 64 held atoms of the slab's 144 (GeSi₁₁₁H₃₂), in a periodic cell of 15.37 by 15.37 Å at 90° (2.36 nm²) that is 25 Å high.", "dft": "Plane-wave PAW DFT in our DFT code, with a cutoff of 510 eV (around which the plane waves fade out), the single k-point (0.25, 0.25), Gaussian smearing of 0.02 eV and a dipole correction. Each gas is one molecule in a box, at the same cutoff. Structures were converged on r²SCAN+rVV10's own forces, to 0.03 eV/Å unless a doubt says otherwise, by our optimiser, in which a learned potential only chooses the next point. Each energy is then a single point with a search for lower electronic states, magnetic ones included. The values in HSE06-D3(BJ), rev-vdW-DF2 and RPBE are such single points on r²SCAN+rVV10's structures, and not those methods' own minima or saddles. RPBE has no dispersion term, so can put a state that dispersion binds, as it does a large adsorbed molecule, far too high.", "search": "Paths were searched with the potential PET-MAD (PET-MAD-S 1.6, learned from r²SCAN without spin), with D3(BJ) added. From 2 choices of reacting atoms it relaxed 98 poses with the bonds half made, tried to climb from 9 of them to saddles, and drove the bonds from 10 other starts, and found 5 paths, repeats included. The choices were of these sorts: SiH₃ goes to the Si atom and H to the Ge atom; SiH₃ goes to the Ge atom and H to the Si atom. One of the lowest paths was then tried in DFT. Each saddle has a negative curvature in DFT, and was followed down on both sides. A lower path, or another reaction altogether, may exist. Any barrier between the gas and the path's start wasn't searched for in DFT.", "zero_point_terms": "They are harmonic, from the vibrations of 12 atoms at and around the reacting bonds, with all the others held. Each is for r²SCAN+rVV10's own states, and needn't suit a method whose value is between others.", "warnings": "The optimiser's points go through the program's interface for dynamics, which can warn of a trajectory's energy whenever the search jumps to an unrelated structure. A real change of electronic state at a given structure shows against its single point, and is then listed as a doubt."}, "known_errors": ["This sort of step missed our check against measurements. Against 3 measured activation energies of hydrides' and HCl's sticking on Si(001) and Ge(001), with zero-point terms added and the lowest of our mechanisms for each, r²SCAN+rVV10 was off by 0.33 eV on average (98% of their mean size), and too low in each. On the same structures the error was 0.26 eV (77%) in HSE06-D3(BJ), 0.21 eV (62%) in rev-vdW-DF2, 0.19 eV (57%) in RPBE. An apparent activation energy of sticking is only a rough measure of the saddle's energy from the gas.", "In 94 random steps of this kind, a second search with two to four times the tries found a path more than 0.1 eV lower, or one with no barrier, in 6, where barriers averaged 1.0 eV. Six slower ones hadn't ended, and neither search can find a mechanism that wasn't among its routes.", "On our structures, mostly of non-metals, VASP's single points repeated 133 of r²SCAN+rVV10's barriers to 0.008 eV on average (1% of their mean size), and 159 reaction energies to 0.012 eV (1%). A finer k-mesh moved such values by under 0.01 eV on average (under 1%), and by 0.17 eV at most.", "Energies are electronic ones, extrapolated to no smearing, with no zero-point, thermal or entropy terms and no spin–orbit coupling. They hold for this slab and coverage, and the slab's size wasn't varied for this case."], "doubts": ["Some of these results are doubtful; see the notes after them."], "reacting_bonds": {"site_and_mechanism": "SiH₃ goes to the Ge atom and H to the Si atom", "bonds_to_form": ["Si145–Ge15", "H146–Si11"], "bonds_to_break": ["Si145–H146"]}, "outcome": "One saddle was found on the path.", "values": [{"quantity": "barrier", "definition": "The energy of the saddle less that of the path's start.", "eV": {"r²SCAN+rVV10": 0.51, "HSE06-D3(BJ)": 0.63, "rev-vdW-DF2": 0.53, "RPBE": 0.38}, "agreement": "The slab's 3 methods with dispersion span 0.12 eV, or 24% of r²SCAN+rVV10's value.", "zero_point_term_to_add_eV": {"r²SCAN+rVV10": -0.05}}, {"quantity": "saddle's energy from the gas", "definition": "The energy of the saddle less that of the reactants apart. It's negative where the saddle lies below the gas's level.", "eV": {"r²SCAN+rVV10": 0.09, "HSE06-D3(BJ)": 0.09, "rev-vdW-DF2": 0.16, "RPBE": 0.56}, "agreement": "The slab's 3 methods with dispersion agree on the sign, and span 0.07 eV. RPBE, without dispersion, has the same sign as r²SCAN+rVV10.", "zero_point_term_to_add_eV": {"r²SCAN+rVV10": -0.01}}, {"quantity": "reverse barrier", "definition": "The energy of the saddle less that of the path's end.", "eV": {"r²SCAN+rVV10": 1.91, "HSE06-D3(BJ)": 1.91, "rev-vdW-DF2": 1.51, "RPBE": 1.57}, "agreement": "The slab's 3 methods with dispersion span 0.40 eV, or 21% of r²SCAN+rVV10's value.", "zero_point_term_to_add_eV": {"r²SCAN+rVV10": -0.07}}, {"quantity": "largest rise", "definition": "Each method's own largest rise from one state to a later one, between the reactants and the products, among the states that it calculated. In r²SCAN+rVV10 it's from the path's start to the saddle.", "eV": {"r²SCAN+rVV10": 0.51, "HSE06-D3(BJ)": 0.63, "rev-vdW-DF2": 0.53, "RPBE": 0.56}, "agreement": "The slab's 3 methods with dispersion span 0.12 eV, or 24% of r²SCAN+rVV10's value.", "zero_point_term_to_add_eV": {"r²SCAN+rVV10": -0.05}}, {"quantity": "adsorption energy", "definition": "The energy of the path's start less that of the reactants apart. It's negative where the gas binds, before it reacts. Only places near the reacting sites were searched.", "eV": {"r²SCAN+rVV10": -0.42, "HSE06-D3(BJ)": -0.54, "rev-vdW-DF2": -0.37, "RPBE": 0.18}, "agreement": "The slab's 3 methods with dispersion agree on the sign, and span 0.17 eV, or 40% of r²SCAN+rVV10's value. RPBE, without dispersion, has the opposite sign to r²SCAN+rVV10.", "zero_point_term_to_add_eV": {"r²SCAN+rVV10": 0.04}}, {"quantity": "reaction energy", "definition": "The energy of the path's end less that of the reactants apart. It's negative where the step releases energy. The product is the minimum in which this path ends, relaxed again from a start with unpaired spins, and may not be the lowest.", "eV": {"r²SCAN+rVV10": -1.82, "HSE06-D3(BJ)": -1.82, "rev-vdW-DF2": -1.35, "RPBE": -1.0}, "agreement": "The slab's 3 methods with dispersion agree on the sign, and span 0.47 eV, or 26% of r²SCAN+rVV10's value. RPBE, without dispersion, has the same sign as r²SCAN+rVV10.", "zero_point_term_to_add_eV": {"r²SCAN+rVV10": 0.05}}], "rate_constants": {"about": "log₁₀ of rates in s⁻¹ over one saddle at one site, by harmonic transition-state theory. Each takes its method's energies, and r²SCAN+rVV10's quantum vibrations of the atoms that the zero-point terms cover, with those under 50 cm⁻¹ raised to that. The spread is that of the methods with dispersion. It isn't the whole error, since tunnelling, other paths, anharmonic motion and the other atoms' entropy are left out. None is given where a barrier is too low for the theory, or from a molecule that the method binds by under 3kT. They haven't been checked against measurements, and aren't rates of growth or etching.", "tables": [{"of": "From the gas over the saddle. It's for a free site and an ideal gas at 1 Torr, and holds while adsorbed molecules mostly desorb again. None is given where they would mostly fill the site.", "rates": [{"celsius": 400, "log10_per_second": {"r²SCAN+rVV10": 1.9, "HSE06-D3(BJ)": 2.0, "rev-vdW-DF2": 1.4, "RPBE": -1.6}, "spread_in_decades": 0.6}, {"celsius": 600, "log10_per_second": {"r²SCAN+rVV10": 2.2, "HSE06-D3(BJ)": 2.3, "rev-vdW-DF2": 1.8, "RPBE": -0.5}, "spread_in_decades": 0.5}, {"celsius": 800, "log10_per_second": {"r²SCAN+rVV10": 2.4, "HSE06-D3(BJ)": 2.5, "rev-vdW-DF2": 2.1, "RPBE": 0.2}, "spread_in_decades": 0.4}, {"celsius": 1000, "log10_per_second": {"r²SCAN+rVV10": 2.6, "HSE06-D3(BJ)": 2.7, "rev-vdW-DF2": 2.4, "RPBE": 0.8}, "spread_in_decades": 0.3}]}, {"of": "From the path's start over the saddle. The molecule can desorb instead, so this doesn't rank gases by how readily they react.", "rates": [{"celsius": 400, "log10_per_second": {"r²SCAN+rVV10": 8.8, "HSE06-D3(BJ)": 7.9, "rev-vdW-DF2": 8.7, "RPBE": null}, "spread_in_decades": 0.9}, {"celsius": 600, "log10_per_second": {"r²SCAN+rVV10": 9.6, "HSE06-D3(BJ)": 8.9, "rev-vdW-DF2": 9.5, "RPBE": null}, "spread_in_decades": 0.7}, {"celsius": 800, "log10_per_second": {"r²SCAN+rVV10": 10.1, "HSE06-D3(BJ)": 9.5, "rev-vdW-DF2": 10.0, "RPBE": null}, "spread_in_decades": 0.6}, {"celsius": 1000, "log10_per_second": {"r²SCAN+rVV10": 10.5, "HSE06-D3(BJ)": 10.0, "rev-vdW-DF2": null, "RPBE": null}}]}, {"of": "Backwards from the path's end over the saddle.", "rates": [{"celsius": 400, "log10_per_second": {"r²SCAN+rVV10": -1.4, "HSE06-D3(BJ)": -1.4, "rev-vdW-DF2": 1.6, "RPBE": 1.2}, "spread_in_decades": 3.0}, {"celsius": 600, "log10_per_second": {"r²SCAN+rVV10": 1.8, "HSE06-D3(BJ)": 1.8, "rev-vdW-DF2": 4.1, "RPBE": 3.8}, "spread_in_decades": 2.3}, {"celsius": 800, "log10_per_second": {"r²SCAN+rVV10": 3.8, "HSE06-D3(BJ)": 3.8, "rev-vdW-DF2": 5.7, "RPBE": 5.5}, "spread_in_decades": 1.9}, {"celsius": 1000, "log10_per_second": {"r²SCAN+rVV10": 5.2, "HSE06-D3(BJ)": 5.2, "rev-vdW-DF2": 6.8, "RPBE": 6.6}, "spread_in_decades": 1.6}]}]}, "notes": ["HSE06-D3(BJ)'s values are less sure, since the program warned of the surface before the step, the path's start, the saddle and the path's end (dispersion reference change)."], "states": {"about": "All of these are r²SCAN+rVV10's, unless a key names another method. An atom's number is its place in the cell, and a bonded neighbour is any atom within about 1.3 times the sum of the covalent radii, which at a saddle can be a mere contact. Energies count from the surface before the step, with any arriving gas far away. An imaginary wavenumber is from DFT's curvature along a direction that the optimiser's model gave, so its size is a lower limit. Stiff vibrations are the harmonic ones above 1300 cm⁻¹, of the atoms around the reacting bonds alone. Bader's charges are left out where their basins were doubtful, and on a slab with covalent bonds between like atoms, where their signs can mislead. Löwdin's are on another scale, and are too positive by the electrons that their orbitals miss, as their mean shows. Atoms' moments are Hirshfeld's. A slab's gap and edges are those of the whole thin slab at its k-points, surface states and underside included, so they aren't the material's own. Those points omit Γ, so they can overstate even the slab's gap, and serve only to compare states. Where a molecule has no bound empty level, its LUMO is a state of its box. The dipole is the whole cell's, and is positive where its positive end is on top.", "in_order": [{"state": "the surface before the step", "is": "a minimum", "bonded_neighbours_Å": {"Si11": "Si27 2.32, Si23 2.33, Si12 2.34", "Ge15": "Si16 2.45, Si27 2.47, Si31 2.47"}, "loewdin_charges_e": {"Si11": 0.24, "Ge15": -0.16, "mean of all atoms": 0.04}, "gap_eV": {"r²SCAN+rVV10": 0.59, "HSE06-D3(BJ)": 0.97}, "band_edges_from_the_vacuum_eV": {"r²SCAN+rVV10": {"highest_filled": -5.33, "lowest_empty": -4.74}, "HSE06-D3(BJ)": {"highest_filled": -5.49, "lowest_empty": -4.53}}, "dipole_e_Å": -0.3}, {"state": "the arriving gas", "is": "a molecule of SiH₄", "lengths_Å": {"Si145–H146": 1.48}, "stiff_vibrations_per_cm": [2237, 2242, 2243, 2244], "bonded_neighbours_Å": {"Si145": "H148 1.48, H147 1.48, H146 1.48, H149 1.48", "H146": "Si145 1.48"}, "loewdin_charges_e": {"Si145": 0.56, "H146": -0.08, "mean of all atoms": 0.05}, "homo_lumo_gap_eV": {"r²SCAN+rVV10": 8.81, "HSE06-D3(BJ)": 9.0}}, {"state": "the path's start", "is": "a minimum", "energy_eV": -0.42, "lengths_Å": {"Si145–Ge15": 4.46, "H146–Si11": 1.82, "Si145–H146": 1.56}, "stiff_vibrations_per_cm": [1781, 2240, 2272, 2287], "bonded_neighbours_Å": {"Si11": "H146 1.82, Si27 2.35, Si23 2.35, Si12 2.40", "Ge15": "Si16 2.44, Si27 2.46, Si31 2.47", "Si145": "H148 1.47, H147 1.47, H149 1.48, H146 1.56", "H146": "Si145 1.56, Si11 1.82"}, "loewdin_charges_e": {"Si11": 0.24, "Ge15": -0.2, "Si145": 0.66, "H146": -0.07, "mean of all atoms": 0.04}, "gap_eV": {"r²SCAN+rVV10": 0.62, "HSE06-D3(BJ)": 1.0}, "dipole_e_Å": -0.04}, {"state": "the saddle", "is": "a saddle", "energy_eV": 0.09, "lengths_Å": {"Si145–Ge15": 2.87, "H146–Si11": 1.72, "Si145–H146": 1.72}, "angles_deg": {"H146–Si145–Ge15": 74, "Si145–H146–Si11": 165}, "imaginary_wavenumber_per_cm": 269, "stiff_vibrations_per_cm": [1404, 2169, 2196, 2222], "bonded_neighbours_Å": {"Si11": "H146 1.72, Si27 2.33, Si23 2.38, Si12 2.43", "Ge15": "Si27 2.40, Si16 2.44, Si31 2.46, Si145 2.87", "Si145": "H149 1.48, H147 1.48, H148 1.49, H146 1.72, Ge15 2.87", "H146": "Si145 1.72, Si11 1.72"}, "loewdin_charges_e": {"Si11": 0.21, "Ge15": -0.15, "Si145": 0.55, "H146": -0.1, "mean of all atoms": 0.04}, "gap_eV": {"r²SCAN+rVV10": 0.59, "HSE06-D3(BJ)": 0.96}, "dipole_e_Å": -0.2}, {"state": "the path's end", "is": "a minimum", "energy_eV": -1.82, "lengths_Å": {"Si145–Ge15": 2.37, "H146–Si11": 1.49, "Si145–H146": 4.07}, "stiff_vibrations_per_cm": [2162, 2195, 2215, 2226], "bonded_neighbours_Å": {"Si11": "H146 1.49, Si27 2.35, Si23 2.35, Si12 2.40", "Ge15": "Si145 2.37, Si31 2.40, Si27 2.40, Si16 2.44", "Si145": "H148 1.48, H149 1.48, H147 1.49, Ge15 2.37", "H146": "Si11 1.49"}, "loewdin_charges_e": {"Si11": 0.16, "Ge15": -0.08, "Si145": 0.45, "H146": -0.04, "mean of all atoms": 0.04}, "moments_muB": {"cell": 0.0, "Si16": -0.56, "Si12": 0.56}, "gap_eV": {"r²SCAN+rVV10": 0.58, "HSE06-D3(BJ)": 0.94}, "dipole_e_Å": -0.17}]}, "structures": {"about": "Positions in Å of the reacting groups and the atoms that hold them, with the vacuum along +z. The slab is periodic in its plane, so two bonded atoms may be printed a cell apart. The minima and saddles are r²SCAN+rVV10's.", "the path's start": "Si11 8.63 7.69 14.68; Si12 10.95 7.69 15.31; Ge15 8.27 11.51 15.39; Si16 10.56 11.52 14.55; Si23 7.82 5.67 13.77; Si27 7.81 9.70 13.79; Si31 7.78 13.35 13.82; Si145 6.52 7.67 16.81; H146 8.02 7.68 16.39; H147 5.95 8.92 16.28; H148 5.95 6.44 16.24; H149 6.57 7.65 18.29", "the saddle": "Si11 8.56 7.79 14.80; Si12 10.93 7.73 15.31; Ge15 8.30 11.34 15.17; Si16 10.64 11.48 14.53; Si23 7.79 5.73 13.89; Si27 7.82 9.62 13.57; Si31 7.74 13.34 13.85; Si145 7.26 9.72 17.29; H146 8.02 8.64 16.20; H147 5.92 9.96 16.71; H148 7.17 8.52 18.18; H149 7.72 10.79 18.20", "the path's end": "Si11 8.36 7.66 14.98; Si12 10.76 7.69 14.94; Ge15 8.41 11.53 15.05; Si16 10.84 11.56 14.93; Si23 7.80 5.70 13.80; Si27 7.78 9.59 13.77; Si31 7.78 13.44 13.74; Si145 7.45 11.64 17.21; H146 7.85 7.68 16.39; H147 5.97 11.63 17.07; H148 7.87 10.49 18.04; H149 7.86 12.91 17.87"}, "notes_on_the_results": {"doubts": ["A further relaxation, which began with an unpaired electron on each lone dangling bond, lowered the path's end by 0.18 eV in r²SCAN+rVV10, and the values use that form. The way to it wasn't calculated, and any other state with two such bonds may be too high by about as much."]}, "run_times": ["relaxations with the learned potential PET-MAD and D3(BJ) (144 atoms): 31 s on 8 vCPUs (Intel Xeon).", "r²SCAN+rVV10 relaxation in our DFT code, with the learned potential PET-MAD choosing the steps, 8 runs (144 to 151 atoms): 48 to 303 s each on 16 vCPUs (AMD EPYC, Intel Xeon).", "r²SCAN+rVV10 single point in our DFT code, with a search for lower electronic states, 10 runs (144 to 149 atoms): 131 to 487 s each on 16 vCPUs (AMD EPYC, Intel Xeon).", "search for the step's paths with the learned potential PET-MAD and D3(BJ) (149 atoms): 3,602 s on 16 vCPUs (AMD EPYC).", "r²SCAN+rVV10 relaxation of a molecule in our DFT code, with the learned potential PET-MAD choosing the steps (5 atoms): 19 s on 8 vCPUs (AMD EPYC).", "r²SCAN+rVV10 single point of a molecule in our DFT code, with a search for lower electronic states (5 atoms): 20 s on 8 vCPUs (AMD EPYC).", "r²SCAN+rVV10 search for saddles and their ends in our DFT code, with the learned potential PET-MAD choosing the steps (149 atoms): 450 s on 16 vCPUs (AMD EPYC).", "rev-vdW-DF2 single point of a molecule in our DFT code, with a search for lower electronic states (5 atoms): 10 s on 8 vCPUs (AMD EPYC).", "RPBE single point of a molecule in our DFT code, with a search for lower electronic states (5 atoms): 6 s on 8 vCPUs (AMD EPYC).", "HSE06-D3(BJ) single point of a molecule in our DFT code, with a search for lower electronic states (5 atoms): 15 s on 8 vCPUs (AMD EPYC).", "rev-vdW-DF2 single point in our DFT code, with a search for lower electronic states (144 atoms): 59 s on 16 vCPUs (AMD EPYC).", "RPBE single point in our DFT code, with a search for lower electronic states (144 atoms): 63 s on 16 vCPUs (Intel Xeon).", "HSE06-D3(BJ) single point in our DFT code, with a search for lower electronic states (144 atoms): 21 s on one H200.", "rev-vdW-DF2 single points on 3 structures in our DFT code, with a search for lower electronic states (149 atoms): 241 s on 16 vCPUs (AMD EPYC).", "RPBE single points on 3 structures in our DFT code, with a search for lower electronic states (149 atoms): 503 s on 16 vCPUs (Intel Xeon).", "HSE06-D3(BJ) single points on 3 structures in our DFT code, with a search for lower electronic states (149 atoms): 3,436 s on 16 vCPUs (Intel Xeon).", "r²SCAN+rVV10 force constants by finite differences in our DFT code, 4 runs (144 to 149 atoms): 428 to 5,790 s each on 16 vCPUs (AMD EPYC, Intel Xeon).", "r²SCAN+rVV10 force constants by finite differences in our DFT code (5 atoms): 48 s on 8 vCPUs (AMD EPYC)."]}